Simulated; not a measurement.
{"formula": "Ca3AgGa", "space_group": "Cmcm", "property": "Bader charges", "method": {"name": "r²SCAN, with Bader's analysis of the density", "program": "our DFT code", "known_error": "In our tests on over 100 crystals, our DFT code's and VASP's mean charges of an element differed by 0.01 e in the median, and by about 0.3 e at most, in perchlorates, where our DFT code's match a calculation with all the electrons."}, "notes": ["Sites are numbered by element in the order of the structure's list, and are given only where an element's atoms differ by 0.05 e or more.", "A Bader charge is not an oxidation state: in a salt it's usually smaller, and in an alloy it also counts how the atoms share the space.", "Our own script averages the atoms' charges, and gives any maximum of the density on a bond between two like atoms of a non-metal or metalloid to those atoms.", "Electrons between the atoms, as in an electride, count as an atom's unless the density has a maximum there."], "values": {"mean_charges_e": {"Ca": 1.23, "Ag": -1.79, "Ga": -1.9}, "charges_of_unlike_sites_e": {"Ca1": 1.19, "Ca2": 1.33, "Ca3": 1.17}, "mean_basin_volumes_Å3": {"Ca": 17.9, "Ag": 43.7, "Ga": 43.4}}, "structure": {"cell": {"a": 5.237, "b": 20.585, "c": 5.227}, "sites": [["Ca", "4c", 0, 0.0751, 0.25], ["Ca", "4c", 0, 0.2492, 0.25], ["Ca", "4c", 0, 0.4231, 0.25], ["Ag", "4c", 0, 0.6615, 0.25], ["Ga", "4c", 0, 0.8415, 0.25]], "relaxed_in": "r²SCAN", "starting_structure": "a calculated one from the Alexandria database"}, "ground_state": {"method": "r²SCAN", "program": "our DFT code", "energy_above_hull_meV_per_atom": 44, "magnetic_order": "none"}, "run_times": {"this_property": ["Our DFT code, r²SCAN single point with Bader charges (10 atoms, 320 k-points): 34 s on 4 vCPUs (AMD EPYC)."]}}